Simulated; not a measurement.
{"formula": "Mn9Co4Ga11", "space_group": "Cm", "property": "Bader charges", "method": {"name": "r²SCAN, with Bader's analysis of the density", "program": "our DFT code", "known_error": "In our tests on over 100 crystals, our DFT code's and VASP's mean charges of an element differed by 0.01 e in the median, and by about 0.3 e at most, in perchlorates, where our DFT code's match a calculation with all the electrons."}, "notes": ["Sites are numbered by element in the order of the structure's list, and are given only where an element's atoms differ by 0.05 e or more.", "A Bader charge is not an oxidation state: in a salt it's usually smaller, and in an alloy it also counts how the atoms share the space.", "Our own script averages the atoms' charges, and gives any maximum of the density on a bond between two like atoms of a non-metal or metalloid to those atoms.", "Electrons between the atoms, as in an electride, count as an atom's unless the density has a maximum there.", "The remaining notes are on the crystal's structure and ground state.", "The crystal's structure is within 0.1 Å of space group C2/m.", "r²SCAN puts the magnetic metals Cr, Fe and Co too low in energy beside many of their compounds, so one that has been made can seem unstable, most of all where that element is among its competing phases.", "r²SCAN can give a metal moments that are too large, or that the real one lacks, and can choose the wrong order.", "r²SCAN's large moments on Mn made several metals' volumes over 5% too large in our tests."], "caution": "The crystal's structure or ground state is in some doubt; see the notes after the results.", "structure": {"cell": {"a": 22.264, "b": 5.636, "c": 12.799, "beta": 124.3}, "sites": [["Mn", "2a", 0, 0, 0], ["Mn", "2a", 0.0017, 0, 0.6973], ["Mn", "2a", 0.0145, 0, 0.5047], ["Mn", "2a", 0.1623, 0, 0.1248], ["Mn", "2a", 0.1839, 0, 0.4359], ["Mn", "2a", 0.2477, 0, 0.8508], ["Mn", "2a", 0.3133, 0, 0.2585], ["Mn", "2a", 0.3347, 0, 0.5682], ["Mn", "2a", 0.4826, 0, 0.188], ["Mn", "2a", 0.4953, 0, 0.9954], ["Mn", "2a", 0.4981, 0, 0.6927], ["Mn", "2a", 0.514, 0, 0.5039], ["Mn", "2a", 0.6643, 0, 0.12], ["Mn", "2a", 0.6837, 0, 0.4373], ["Mn", "2a", 0.7512, 0, 0.847], ["Mn", "2a", 0.8135, 0, 0.257], ["Mn", "2a", 0.833, 0, 0.5725], ["Mn", "2a", 0.9831, 0, 0.187], ["Co", "2a", 0.1431, 0, 0.887], ["Co", "2a", 0.1485, 0, 0.5929], ["Co", "2a", 0.3491, 0, 0.1023], ["Co", "2a", 0.3549, 0, 0.8081], ["Co", "2a", 0.644, 0, 0.8892], ["Co", "2a", 0.6483, 0, 0.5924], ["Co", "2a", 0.8493, 0, 0.1011], ["Co", "2a", 0.8542, 0, 0.8064], ["Ga", "4b", 0.0674, 0.2511, 0.9165], ["Ga", "4b", 0.0719, 0.2494, 0.403], ["Ga", "4b", 0.0945, 0.253, 0.2133], ["Ga", "4b", 0.1159, 0.2516, 0.7116], ["Ga", "4b", 0.2435, 0.2499, 0.0377], ["Ga", "4b", 0.2485, 0.2521, 0.3467], ["Ga", "4b", 0.2543, 0.249, 0.6566], ["Ga", "4b", 0.381, 0.2498, 0.9815], ["Ga", "4b", 0.4027, 0.2524, 0.4799], ["Ga", "4b", 0.4251, 0.2506, 0.2892], ["Ga", "4b", 0.4293, 0.2502, 0.7749]], "relaxed_in": "r²SCAN", "starting_structure": "a calculated one from the Alexandria database"}, "values": {"mean_charges_e": {"Mn": 0.4, "Co": -0.47, "Ga": -0.16}, "charges_of_unlike_sites_e": {"Mn1": 0.39, "Mn2": 0.42, "Mn3": 0.36, "Mn4": 0.4, "Mn5": 0.38, "Mn6": 0.53, "Mn7": 0.37, "Mn8": 0.4, "Mn9": 0.36, "Mn10": 0.42, "Mn11": 0.4, "Mn12": 0.37, "Mn13": 0.44, "Mn14": 0.36, "Mn15": 0.53, "Mn16": 0.36, "Mn17": 0.43, "Mn18": 0.37, "Co1": -0.5, "Co2": -0.44, "Co3": -0.46, "Co4": -0.49, "Co5": -0.48, "Co6": -0.46, "Co7": -0.48, "Co8": -0.5, "Ga1": -0.2, "Ga2": -0.16, "Ga3": -0.37, "Ga4": 0.0, "Ga5": 0.03, "Ga6": -0.38, "Ga7": 0.02, "Ga8": 0.02, "Ga9": -0.37, "Ga10": -0.13, "Ga11": -0.2}, "mean_basin_volumes_Å3": {"Mn": 12.9, "Co": 12.8, "Ga": 14.9}}, "ground_state": {"method": "r²SCAN", "program": "our DFT code", "energy_above_hull_meV_per_atom": 98, "magnetic_order": "ferrimagnetic", "kind_of_order_is_decided_in_this_method": false}, "notes_on_the_results": {"notes": ["The remaining notes are on the crystal's structure and ground state.", "The crystal's relaxation began in space group Cmmm with 24 atoms in the primitive cell, and didn't keep that symmetry.", "The magnetic order is undecided, since the lowest states are too close to rank with confidence.", "Against the structure on which the magnetic orders were first compared, the lowest one's relaxation strains the crystal by up to 3.0% and shifts atoms by up to 0.28 Å."]}, "run_times": {"this_property": ["Our DFT code, r²SCAN single point with Bader charges (48 atoms, 160 k-points, spin-polarised): 52 min on 16 vCPUs (AMD EPYC)."]}}